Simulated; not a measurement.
{"formula": "Pd2Ag3Au4", "space_group": "C2/m", "property": "orbital make-up of the electronic states", "method": {"name": "r²SCAN, with Löwdin's projections of the states", "program": "our DFT code", "known_error": "In our tests on 61 crystals, our DFT code and VASP agreed within 0.05 eV on a centre and 1 point on a share nine times in ten, but another choice of orbitals often changes a share by 10 to 60% of itself, and typically moves a centre by 0.1 eV, or by 0.3 for an early metal's d and 0.7 for a metal's p."}, "notes": ["Our DFT code projects the states on free atoms' orbitals, made orthogonal by Löwdin's method, and our own script averages over energy, so counts and shares are approximate.", "A shell's centre is the mean energy of the middle 80% of its filled states, over all its element's atoms, and its marks are the means around their 10% and 90% points. Its count includes its share of the bonds, so a formally empty shell has one too.", "Energies are from the Fermi level, and states are counted down to −12 eV. A shell may have gaps between its marks, so its centre is a mean and needn't be a level. Weight in a distant band can pull a mark far out, and the centre too.", "Densities of states are of both spins, and are converged to about 5%, except beside narrow peaks and in dips. Those at the Fermi level are averaged over about 0.1 eV, so beside a steep edge they take in its tail.", "These states are calculated without spin–orbit coupling, which would split Au 5d."], "caution": "Some of these results are doubtful; see the notes after them.", "structure": {"cell": {"a": 9.04, "b": 4.063, "c": 8.649, "beta": 108.02}, "sites": [["Pd", "4i", 0.3329, 0, 0.7781], ["Ag", "2a", 0, 0, 0], ["Ag", "4i", 0.3322, 0, 0.4442], ["Au", "4i", 0.0004, 0, 0.3319], ["Au", "4i", 0.3332, 0, 0.1116]], "relaxed_in": "r²SCAN", "starting_structure": "a calculated one from the Alexandria database"}, "values": {"filled_shells": {"Pd 4d": {"electrons_per_atom": 9.5, "centre_eV": -2.13, "lower_mark_eV": -4.8, "upper_mark_eV": -1.1}, "Ag 4d": {"electrons_per_atom": 9.9, "centre_eV": -4.51, "lower_mark_eV": -6.0, "upper_mark_eV": -2.7}, "Au 5d": {"electrons_per_atom": 9.8, "centre_eV": -4.21, "lower_mark_eV": -6.0, "upper_mark_eV": -2.1}}, "states_at_the_fermi_level_per_eV_per_atom": 0.28, "mean_states_per_eV_per_atom_in_ranges_from_the_fermi_level": {"−1.5 to 0 eV": 0.83, "−0.3 to 0 eV": 0.28, "0 to 0.3 eV": 0.29, "0 to 1.5 eV": 0.27}, "shares_at_the_fermi_level_percent": {"Pd 4d": 23, "Au 5d": 12, "Ag 4d": 6, "the rest": 59}, "states_at_the_fermi_level_per_eV_per_atom_of_its_element": {"Pd 4d": 0.29, "Ag 4d": 0.052, "Au 5d": 0.074}}, "ground_state": {"method": "r²SCAN", "program": "our DFT code", "energy_above_hull_meV_per_atom": 2, "magnetic_order": "none"}, "notes_on_the_results": {"notes": ["Within 1.5 eV of the Fermi level the density of states, per eV and atom and averaged over about 0.1 eV, is highest (2.12) at −1.40 eV. It stays above half of that from −2.28 to −1.02 eV, which reaches beyond those 1.5 eV. Within 1.5 eV of the Fermi level it is lowest (0.24) at the upper end of that range.", "The rest of the states lies in shells that aren't named, such as most elements' outer s, or in no orbital, as between the atoms. At the Fermi level it is so large that the named shells are a poor description. Most metals' empty p shells aren't projected on, so their neighbours' counts and shares take in part of that weight."]}, "run_times": {"this_property": ["Our DFT code, r²SCAN single point with density of states (9 atoms, 500 k-points, 2,592-point k-mesh for the density of states): 35 s on 16 vCPUs (AMD EPYC)."]}}